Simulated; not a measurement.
{"material": "amorphous Si₄₂B₂₁Al₂₀P₁₇ oxide", "family": "silicate glasses and oxynitrides", "design": {"base": "Si", "second": "Al", "second_percent": 20, "third": "P", "third_percent": 17, "fourth": "B", "fourth_percent": 21, "nitrogen": 0}, "nominal_atomic_percent": {"Al": 6.94, "B": 7.29, "O": 65.28, "P": 5.9, "Si": 14.58}, "method": "One cell of this glass, which learned potentials quenched from the melt and DFT then relaxed. One cell's values scatter about the glass's. Springs kept the hot anions from pairing. So fast a quench leaves more disorder than a real glass has, and the composition may really crystallise or unmix. VASP then calculated the cells in r²SCAN+rVV10 at one k-point, without spin. A cell counts as relaxed if no force is over 0.15 eV/Å. A learned potential proposes how the ions follow a strain or a field, and directions in which it slides are pinned. That can leave one cell's modulus a fifth too high. The moduli are Voigt's averages, an upper bound. Neighbours are counted within 1.32 times the cation's usual distance to its three nearest anions, and their means are over the cations. The mean bond length averages each kind of bond's median. The formation energy is from the elements' crystals and molecules, whose runs had their own cutoff and k-meshes, with no correction. The electrons' responses are plain r²SCAN's. The spectrum is of independent electrons on a finer mesh, with the empty bands raised by HSE06's shift. Tauc's line is fitted where α is 30,000 to 200,000 per cm, and no gap is given where it ends well below the cells' lowest transitions. The index is at 633 nm, from ε∞ in a finite field, with that spectrum's dispersion.", "check_against_measurements": {"summary": "Against measurements on dense films and bulk glasses of oxides and oxynitrides, this method's mean error, and its root-mean-square error in a change, were: density 1% low and 5% (45 cases); Young's modulus 18% low and 21% (29 cases); index 1% high and 3% (34 cases); dielectric constant κ 3% low and 37% (76 cases); Tauc gap 13% low and 23% (31 cases, and 1 with no value). Over amorphous materials of all sorts, they were 1% high and 2% for 50 bond lengths, and 1% high and 13% for 53 coordination numbers. No formation energy or thermal conductivity was compared.", "properties": {"density": {"bar": "met", "least_change_taken_as_resolved": "12%"}, "Young's modulus": {"bar": "missed, with an error in a change of 21% (23% among films), against a bar of 11% and 64% for predicting no change", "least_change_taken_as_resolved": "26%"}, "refractive index": {"bar": "missed, with an error in a change of 4.1% among films, against a bar of 3.5% and 19% for predicting no change", "least_change_taken_as_resolved": "7%"}, "dielectric constant κ": {"bar": "missed, with an error in a change of 37% (45% among films), against a bar of 15% and 90% for predicting no change", "least_change_taken_as_resolved": "57%"}, "Tauc gap": {"bar": "missed, with an error in a change of 23%, against a bar of 9% and 39% for predicting no change", "least_change_taken_as_resolved": "26%"}, "mean bond length": {"bar": "missed, with an error in a change of 2.7% among films, against a bar of 2% and 22% for predicting no change", "least_change_taken_as_resolved": "4%"}, "mean coordination number": {"bar": "missed, with an error in a change of 13% (15% among films), against a bar of 10% and 69% for predicting no change", "least_change_taken_as_resolved": "17%"}}}, "atoms_in_the_cell": {"Al": 7, "B": 7, "O": 64, "P": 6, "Si": 14}, "density_g_per_cm3": 2.095, "youngs_modulus_gpa": 52.17, "mean_coordination": 3.912, "mean_bond_length_angstrom": 1.6, "formation_energy_ev_per_atom": -2.782, "static_dielectric_constant": 3.806, "refractive_index": 1.446, "tauc_gap_ev": 7.604, "bulk_modulus_gpa": 34.107, "shear_modulus_gpa": 20.951, "electronic_dielectric_constant": 2.069, "hse06_gap_between_levels_at_gamma_ev": 6.551, "failures": [], "structure_from_the_learned_potential": {"cubic_cell_side_angstrom": 11.383, "positions_angstrom": {"Al": [[3.49, 1.392, 1.235], [9.112, 8.747, 7.399], [0.653, 0.599, 2.697], [5.499, 9.564, 5.072], [5.577, 6.264, 10.725], [1.203, 2.308, 0.018], [8.716, 11.184, 9.872]], "B": [[1.209, 4.79, 9.211], [6.073, 3.413, 3.581], [4.418, 8.4, 7.389], [7.583, 10.324, 7.499], [6.256, 0.533, 6.381], [10.624, 5.154, 5.777], [1.963, 7.765, 3.685]], "O": [[9.912, 3.114, 8.296], [6.488, 5.229, 0.361], [4.23, 8.707, 1.596], [6.879, 0.088, 7.529], [6.276, 2.047, 3.622], [1.647, 4.252, 3.593], [10.704, 10.943, 2.221], [3.747, 1.235, 4.615], [3.68, 7.248, 7.666], [10.831, 6.33, 5.143], [3.28, 7.525, 3.632], [1.847, 2.818, 5.794], [3.485, 9.277, 10.765], [3.122, 2.057, 8.079], [11.107, 5.142, 9.313], [3.235, 2.946, 2.119], [1.795, 11.188, 3.799], [5.249, 8.462, 6.382], [5.575, 10.379, 0.2], [1.922, 6.063, 9.257], [10.961, 3.958, 5.3], [2.455, 11.199, 9.27], [4.891, 0.684, 9.592], [8.308, 9.9, 8.646], [1.486, 6.975, 0.099], [0.231, 8.975, 0.73], [6.816, 4.277, 2.853], [0.852, 3.449, 1.37], [1.111, 6.894, 7.0], [9.683, 0.641, 8.726], [1.646, 4.287, 10.516], [5.055, 3.702, 4.504], [9.946, 5.244, 7.033], [3.836, 10.102, 4.588], [6.695, 6.428, 9.322], [8.877, 7.317, 8.387], [1.402, 4.045, 8.047], [0.558, 1.579, 7.711], [5.158, 1.506, 0.65], [5.672, 7.993, 11.091], [5.35, 6.413, 2.361], [3.929, 5.89, 10.723], [8.062, 6.433, 2.014], [2.565, 5.223, 1.421], [7.352, 0.585, 10.58], [9.141, 8.798, 1.472], [9.782, 10.563, 11.073], [3.858, 0.086, 2.426], [0.257, 1.972, 3.715], [8.674, 6.992, 10.844], [1.81, 8.664, 8.854], [1.152, 7.507, 2.545], [10.624, 6.703, 1.179], [11.333, 2.069, 10.271], [4.229, 9.497, 8.233], [5.724, 1.8, 6.34], [10.585, 8.628, 6.525], [7.833, 9.478, 6.466], [5.84, 8.572, 3.696], [1.267, 8.188, 4.767], [2.871, 1.922, 10.779], [1.598, 1.003, 1.241], [6.139, 11.154, 5.282], [8.688, 5.03, 9.196]], "P": [[8.187, 6.52, 9.453], [2.08, 3.934, 2.13], [3.314, 11.306, 3.841], [0.553, 7.547, 1.149], [4.777, 9.097, 0.216], [10.003, 4.603, 8.433]], "Si": [[2.989, 9.699, 9.243], [5.146, 2.062, 4.842], [2.434, 5.612, 11.139], [0.819, 3.156, 4.582], [1.763, 2.616, 7.393], [5.818, 0.566, 10.95], [10.775, 1.746, 8.819], [0.217, 7.6, 5.854], [10.249, 9.966, 1.063], [3.368, 1.175, 9.416], [4.727, 7.79, 2.903], [9.045, 7.25, 1.076], [2.15, 7.228, 8.164], [6.658, 5.558, 1.912]]}}, "structure_relaxed_by_dft": {"cubic_cell_side_angstrom": 11.397, "positions_angstrom": {"Al": [[3.484, 1.422, 1.214], [9.143, 8.778, 7.412], [0.651, 0.624, 2.673], [5.483, 9.566, 5.06], [5.596, 6.3, 10.708], [1.218, 2.386, 0.007], [8.727, 11.185, 9.892]], "B": [[1.217, 4.78, 9.231], [6.047, 3.377, 3.529], [4.392, 8.448, 7.417], [7.586, 10.33, 7.499], [6.237, 0.525, 6.392], [10.655, 5.161, 5.8], [1.974, 7.74, 3.692]], "O": [[9.916, 3.129, 8.33], [6.503, 5.247, 0.317], [4.253, 8.717, 1.615], [6.865, 0.077, 7.534], [6.258, 2.0, 3.588], [1.679, 4.284, 3.604], [10.726, 10.969, 2.206], [3.735, 1.197, 4.597], [3.659, 7.29, 7.688], [10.851, 6.337, 5.16], [3.293, 7.488, 3.627], [1.894, 2.831, 5.803], [3.481, 9.27, 10.804], [3.115, 2.019, 8.089], [11.136, 5.137, 9.33], [3.234, 2.957, 2.128], [1.79, 11.189, 3.758], [5.229, 8.529, 6.412], [5.542, 10.406, 0.223], [1.937, 6.054, 9.284], [11.026, 3.967, 5.332], [2.423, 11.217, 9.352], [4.88, 0.668, 9.622], [8.326, 9.923, 8.65], [1.476, 6.977, 0.108], [0.232, 8.973, 0.757], [6.778, 4.241, 2.794], [0.86, 3.492, 1.388], [1.093, 6.899, 7.036], [9.698, 0.647, 8.764], [1.661, 4.282, 10.546], [5.031, 3.659, 4.466], [9.98, 5.247, 7.055], [3.839, 10.089, 4.511], [6.73, 6.489, 9.327], [8.928, 7.36, 8.421], [1.422, 4.035, 8.069], [0.537, 1.597, 7.695], [5.164, 1.53, 0.649], [5.684, 8.025, 11.109], [5.364, 6.41, 2.332], [3.943, 5.95, 10.744], [8.074, 6.406, 2.01], [2.592, 5.237, 1.424], [7.354, 0.556, 10.597], [9.165, 8.789, 1.492], [9.788, 10.536, 11.08], [3.846, 0.098, 2.387], [0.317, 1.994, 3.715], [8.697, 7.003, 10.867], [1.78, 8.664, 8.91], [1.161, 7.502, 2.55], [10.644, 6.697, 1.199], [11.382, 2.097, 10.262], [4.18, 9.538, 8.267], [5.72, 1.804, 6.328], [10.606, 8.652, 6.522], [7.853, 9.486, 6.466], [5.853, 8.538, 3.722], [1.293, 8.166, 4.783], [2.89, 1.957, 10.796], [1.596, 1.054, 1.226], [6.096, 11.167, 5.287], [8.717, 5.07, 9.206]], "P": [[8.22, 6.558, 9.467], [2.094, 3.961, 2.139], [3.303, 11.301, 3.793], [0.554, 7.544, 1.166], [4.776, 9.11, 0.233], [10.023, 4.617, 8.452]], "Si": [[2.95, 9.712, 9.299], [5.136, 2.024, 4.819], [2.447, 5.634, 11.149], [0.862, 3.18, 4.595], [1.771, 2.611, 7.398], [5.819, 0.567, 10.976], [10.787, 1.759, 8.83], [0.221, 7.609, 5.868], [10.261, 9.968, 1.069], [3.36, 1.171, 9.448], [4.737, 7.771, 2.911], [9.065, 7.24, 1.087], [2.133, 7.236, 8.199], [6.662, 5.546, 1.875]]}}, "run_times": ["melt and quench on the learned potential PET-MAD-S 1.6 (with VASP's single points, to correct its pressure), 6 runs (97 to 101 atoms): 5,599 to 6,544 s each on 4 vCPUs (AMD EPYC).", "r²SCAN+rVV10 relaxation in VASP, 6 runs (97 to 101 atoms): 221 to 1,245 s each on 16 vCPUs (AMD EPYC).", "r²SCAN response to a field in VASP, 4 runs (97 to 101 atoms): 844 to 1,898 s each on 16 vCPUs (AMD EPYC, Intel Xeon).", "r²SCAN+rVV10 force constants in VASP, 4 runs (97 to 101 atoms): 592 to 820 s each on 16 vCPUs (AMD EPYC, Intel Xeon).", "r²SCAN+rVV10 elastic constants in VASP, 6 runs (97 to 101 atoms): 474 to 1,150 s each on 16 vCPUs (AMD EPYC).", "HSE06 levels in VASP, 4 runs (97 to 101 atoms): 59 to 183 s each on 16 vCPUs (AMD EPYC).", "r²SCAN optical spectrum in VASP, 4 runs (97 to 101 atoms): 344 to 690 s each on 16 vCPUs (AMD EPYC).", "r²SCAN response to a field in VASP (again, by damped steps, as the Born charges had missed their sum rule), 3 runs (97 to 101 atoms): 1,078 to 2,713 s each on 16 vCPUs (AMD EPYC, Intel Xeon)."]}